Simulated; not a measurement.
{"formula": "HfMnSi2", "space_group": "Pbam", "property": "relaxed structure and formation energy", "method": {"name": "r²SCAN", "program": "dft", "known_error": "On magnetic metals in our tests, it missed measured formation enthalpies by 0.08 eV per atom and volumes by 2% on average. Its competing phases and elements may have used any of our builds. Put on one zero, their energies agreed within 0.13 meV per atom in nine of ten, but about one magnetic run in fifty ended in another state."}, "notes": ["A learned potential took the relaxation's first steps, and DFT finished it. No distortion of lower symmetry was looked for, except any that an order of spins or orbitals brings, so the crystal may be unstable against one.", "The values with spin–orbit coupling rest on a further run, with no atom moved and the spins started along c. All the others leave it out.", "The hull is built from a list of measured and predicted phases of these elements, in the same method. Most of those were relaxed by a learned potential and then loosely by DFT, which in a few left the potential's cell as it was.", "In our tests the cohesive energies of 22 transition metals missed by 0.4 eV per atom on average, and a compound carries its elements' errors in proportion.", "The states at the Fermi level are averaged over about 0.1 eV.", "A label such as Hf1 counts that element's sites, in the structure's order.", "The formation energy is relative to hcp Hf, antiferromagnetic δ-Mn (lower in r²SCAN than its usual form) and diamond Si.", "r²SCAN can give a metal moments that are too large, or that the real one lacks, and can choose the wrong order."], "structure": {"cell": {"a": 8.973, "b": 9.773, "c": 7.866}, "sites": [["Hf", "4g", 0.169, 0.1805, 0], ["Hf", "8i", 0.1734, 0.4523, 0.246], ["Mn", "4e", 0, 0, 0.2449], ["Mn", "8i", 0.0833, 0.7489, 0.2483], ["Si", "4g", 0.0384, 0.6184, 0], ["Si", "4g", 0.1243, 0.8965, 0], ["Si", "4h", 0.0438, 0.6218, 0.5], ["Si", "4h", 0.1101, 0.8972, 0.5], ["Si", "8i", 0.1656, 0.1804, 0.3507]], "relaxed_in": "r²SCAN", "before_relaxation": {"source": "a calculated one from the Materials Project", "space_group": "Pbam", "cell": {"a": 8.958, "b": 9.756, "c": 7.841}, "sites": [["Hf", "4g", 0.1662, 0.1777, 0], ["Hf", "8i", 0.1729, 0.4522, 0.2445], ["Mn", "4e", 0, 0, 0.2456], ["Mn", "8i", 0.0839, 0.7487, 0.2498], ["Si", "4g", 0.039, 0.6188, 0], ["Si", "4g", 0.1273, 0.89, 0], ["Si", "4h", 0.0406, 0.6211, 0.5], ["Si", "4h", 0.1113, 0.8891, 0.5], ["Si", "8i", 0.1659, 0.1823, 0.3495]]}}, "values": {"formation_energy_eV_per_atom": -0.614, "energy_above_hull_meV_per_atom": 0, "cohesive_energy_eV_per_atom": 5.35, "band_gap_eV": 0.0, "states_at_fermi_level_per_eV_per_atom": 0.23, "unenhanced_sommerfeld_coefficient_mJ_per_K2_per_mol_of_atoms": 0.55, "density_g_per_cm3": 8.37, "volume_Å3_per_atom": 14.37, "magnetic_order": "antiferromagnetic", "kind_of_order_is_decided_in_this_method": true, "net_moment_μB_per_formula_unit": 0.0, "formation_energy_with_spin_orbit_eV_per_atom": -0.615, "band_gap_with_spin_orbit_eV": 0.0, "states_at_fermi_level_with_spin_orbit_per_eV_per_atom": 0.24, "dimensions_of_bonding": 3, "is_polar": false, "nearest_neighbours_Å": {"Si–Si": 2.35, "Mn–Si": 2.36, "Hf–Si": 2.69}, "neighbours": {"Hf1": "7 Si at 2.69 to 2.81 Å, 6 Mn (2 at 3.02, 2 at 3.03 and 2 at 3.07 Å) and 4 Hf (2 at 3.27 and 2 at 3.29 Å)", "Hf2": "8 Si at 2.71 to 2.88 Å, 4 Mn at 2.95 to 3.03 Å and 3 Hf (1 at 3.25, 1 at 3.27 and 1 at 3.29 Å)", "Mn1": "6 Si (2 at 2.44 and 4 at 2.45 Å), 2 Mn at 2.57 Å and 4 Hf (2 at 2.97 and 2 at 3.02 Å) [distorted icosahedron]", "Mn2": "6 Si at 2.36 to 2.48 Å, 1 Mn at 2.57 Å and 5 Hf at 2.95 to 3.07 Å [distorted icosahedron]", "Si1": "2 Mn at 2.37 Å, 2 Si at 2.42 and 2.82 Å and 6 Hf (1 at 2.69, 1 at 2.71 and 4 at 2.80 Å)", "Si2": "4 Mn (2 at 2.44 and 2 at 2.46 Å), 5 Hf at 2.71 to 2.81 Å and 1 Si at 2.82 Å", "Si3": "2 Mn at 2.36 Å, 2 Si at 2.51 and 2.76 Å and 4 Hf (2 at 2.84 and 2 at 2.88 Å)", "Si4": "4 Mn (2 at 2.45 and 2 at 2.47 Å), 4 Si (1 at 2.76, 1 at 2.82 and 2 at 2.84 Å) and 2 Hf at 2.84 Å", "Si5": "4 Si (1 at 2.35 and 3 at 2.84 to 2.94 Å), 3 Mn (1 at 2.45, 1 at 2.47 and 1 at 2.48 Å) and 3 Hf (1 at 2.76 and 2 at 2.78 Å)"}, "lowest_mixture_of_other_formulas": [{"formula": "HfSi", "space_group": "Pnma", "share_of_atoms": 0.5, "formation_energy_eV_per_atom": -0.857, "structure_is_from": "the Materials Project"}, {"formula": "MnSi", "space_group": "P2_13", "share_of_atoms": 0.5, "formation_energy_eV_per_atom": -0.332, "structure_is_from": "the Materials Project"}], "energy_above_that_mixture_meV_per_atom": -20}, "notes_on_the_results": {"notes": ["Another structure of this formula, one built by analogy with a form of ZrMnSi₂, in space group Immm, is level with the crystal, and has nearly the same volume.", "The relaxed crystal is itself among the listed phases, one from the Materials Project, and the Materials Project or the COD lists a sample in its space group."]}, "run_times": {"relaxation_and_ground_state": ["The learned potential PET-OMat, first guess at the structure, which DFT may not use (48 atoms): 12 s on 4 vCPUs (AMD EPYC).", "r²SCAN single point, 76 runs: from 26 s (48 atoms, 72 k-points, light settings) to 12 min (48 atoms, 72 k-points, spin-polarised, light settings) on 16 vCPUs, summing to 3.1 h.", "r²SCAN relaxation, 5 runs (48 atoms, spin-polarised): from 1.8 min (72 k-points, 7 steps) to 4.0 min (72 k-points, 6 steps) on 16 vCPUs (AMD EPYC), summing to 13 min.", "r²SCAN single point, with its SCF unconverged, 7 runs (48 atoms, 72 k-points, spin-polarised, light settings): 15 to 49 min each on 16 vCPUs (AMD EPYC), summing to 3.5 h.", "r²SCAN single point, 7 runs (48 atoms, 72 k-points, spin-polarised, light settings): 12 to 48 min each on 32 vCPUs, summing to 2.4 h.", "r²SCAN single point with band energies (48 atoms, 150 k-points, bands at 93 k-points, spin-polarised): 5.6 min on 16 vCPUs (AMD EPYC).", "r²SCAN single point with density of states (48 atoms, 36 k-points, 288-point k-mesh for the density of states, spin-polarised): 2.6 min on 16 vCPUs (AMD EPYC).", "r²SCAN+SOC single point with density of states (48 atoms, 36 k-points, 288-point k-mesh for the density of states): 9.6 min on 16 vCPUs (AMD EPYC).", "Together these used 191 vCPU-hours."]}}